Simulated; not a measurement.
{"formula": "TlBr", "space_group": "Pm-3m", "property": "the optical frequencies, with the atoms that move in each", "method": {"name": "lattice dynamics at Γ, starting from the crystal as relaxed in RPBE", "program": "our DFT code", "run_in": "RPBE", "as_run": ["Our DFT code calculated the vibrations at Γ by perturbation theory in RPBE, for the relaxed crystal."], "by_quantity": ["highest phonon at Γ without LO–TO splitting: RPBE; negative for an imaginary frequency, so the structure is unstable in this method"], "in_general": "The harmonic frequencies at the zone centre of the primitive cell are calculated in the ground state's own method and magnetic order, for a metal or an insulator. They leave out the longitudinal shift, anharmonicity and the rest of the zone, so they can't show that a crystal is stable. Against 15 or more crystals' measurements, r²SCAN's and HSE06's highest frequency was typically 2 or 3% off, more if soft. Our DFT code gives the force constants, or VASP the forces on displaced atoms, from which our own scripts take them. The scripts impose the crystal's symmetry and the acoustic sum rule, and find the modes.", "caveats": ["An imaginary frequency means that in RPBE the crystal would distort along that vibration."]}, "notes": ["Our DFT code calculated the vibrations at Γ by perturbation theory in RPBE, for the relaxed crystal."], "caution": "Some of these results are doubtful; see the notes after them.", "values": {"lowest_optical_vibration_at_Γ_in_cm⁻¹": -30, "highest_vibration_at_Γ_without_the_longitudinal_shift_in_cm⁻¹": -30}, "structure": {"cell": {"a": 4.203}, "sites": [["Tl", "1a", 0, 0, 0], ["Br", "1b", 0.5, 0.5, 0.5]], "relaxed_in": "RPBE", "starting_structure": "a measured one from the Crystallography Open Database"}, "notes_on_the_results": {"notes": ["Optical vibrations at Γ in cm⁻¹: 30i (×3). Its kinetic energy is 72% Br and 28% Tl. In a polar crystal these are the transverse frequencies.", "An imaginary frequency means that in RPBE the crystal would distort along that vibration. Moving the atoms along the vibration at 30i cm⁻¹ would lower the space group to P4mm, R3m or Amm2, or further, depending on how its components are combined.", "With an imaginary vibration, no element's frequency in step with its copies is given, nor the root mean square of all."]}, "run_times": {"this_calculation": ["Our DFT code, RPBE DFPT Γ-point phonons with their ground state (2 atoms, 256 k-points): 3 s on 4 vCPUs (Intel Xeon)."]}}